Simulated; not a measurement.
{"formula": "Ti2O", "space_group": "P-3m1", "property": "orbital make-up of the electronic states", "method": {"name": "r²SCAN, with Löwdin's projections of the states", "program": "our DFT code", "known_error": "In our tests on 61 crystals, our DFT code and VASP agreed within 0.05 eV on a centre and 1 point on a share nine times in ten, but another choice of orbitals often changes a share by 10 to 60% of itself, and typically moves a centre by 0.1 eV, or by 0.3 for an early metal's d and 0.7 for a metal's p."}, "notes": ["Our DFT code projects the states on free atoms' orbitals, made orthogonal by Löwdin's method, and our own script averages over energy, so counts and shares are approximate.", "A shell's centre is the mean energy of the middle 80% of its filled states, over all its element's atoms, and its marks are the means around their 10% and 90% points. Its count includes its share of the bonds, so a formally empty shell has one too.", "What a shell has below the lowest energy that is counted, as in the 2s bands of N, O and F, is left out, so its count can be short.", "Energies are from the Fermi level, and states are counted down to −12 eV. A shell may have gaps between its marks, so its centre is a mean and needn't be a level. Weight in a distant band can pull a mark far out, and the centre too.", "Densities of states are of both spins, and are converged to about 5%, except beside narrow peaks and in dips. Those at the Fermi level are averaged over about 0.1 eV, so beside a steep edge they take in its tail.", "The rest of the states lies in shells that aren't named, such as most elements' outer s, or in no orbital, as between the atoms. Most metals' empty p shells aren't projected on, so their neighbours' counts and shares take in part of that weight.", "The remaining notes are on the crystal's structure and ground state.", "A real form can lie above another if it is made at high pressure or temperature. DFT can also misrank two forms, as r²SCAN puts rutile above anatase, and hcp Co above bcc."], "caution": "The crystal's structure or ground state is in some doubt; see the notes after the results.", "values": {"filled_shells": {"Ti 3d": {"electrons_per_atom": 2.8, "centre_eV": -1.93, "lower_mark_eV": -6.9, "upper_mark_eV": -0.6}, "O 2p": {"electrons_per_atom": 5.0, "centre_eV": -7.44, "lower_mark_eV": -8.4, "upper_mark_eV": -6.0}}, "states_at_the_fermi_level_per_eV_per_atom": 0.31, "mean_states_per_eV_per_atom_in_ranges_from_the_fermi_level": {"−1.5 to 0 eV": 0.67, "−0.3 to 0 eV": 0.3, "0 to 0.3 eV": 0.36, "0 to 1.5 eV": 0.87}, "shares_at_the_fermi_level_percent": {"Ti 3d": 94, "O 2p": 3, "the rest": 3}, "states_at_the_fermi_level_per_eV_per_atom_of_its_element": {"Ti 3d": 0.44, "O 2p": 0.032}}, "structure": {"cell": {"a": 2.952, "c": 4.813}, "sites": [["Ti", "2d", "1/3", "2/3", 0.2688], ["O", "1a", 0, 0, 0]], "relaxed_in": "r²SCAN", "starting_structure": "a calculated one from the Materials Project"}, "ground_state": {"method": "r²SCAN", "program": "our DFT code", "energy_above_hull_meV_per_atom": 6, "magnetic_order": "none"}, "notes_on_the_results": {"notes": ["Within 1.5 eV of the Fermi level the density of states, per eV and atom and averaged over about 0.1 eV, is highest (1.61) at the upper end of that range. Within 1.5 eV of the Fermi level it is lowest (0.29) at −0.25 eV.", "The remaining notes are on the crystal's structure and ground state.", "The crystal lies 6 meV per atom above another structure of this formula, one built by analogy with a form of Ti₆O₂N, in space group Pnnm."]}, "run_times": {"this_property": ["Our DFT code, r²SCAN single point with density of states (3 atoms, 1,568 k-points, 9,464-point k-mesh for the density of states): 13 s on 4 vCPUs (Intel Xeon)."]}}